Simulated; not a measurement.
{"formula": "BiNbO4", "space_group": "Pnna", "property": "Raman spectrum", "method": {"name": "harmonic modes at Γ, from force constants, Born charges and Raman tensors by perturbation theory in r²SCAN, with Placzek's formula for a powder's areas at 532 nm and 300 K, off resonance", "program": "The DFT code, with our own scripts for the modes, their symmetries and their areas", "known_error": "In our tests on 40 insulators, half of 110 measured Raman lines were met within 1.4%, and nine in ten within 7%; the line of largest area was the one that is measured strongest in 8 of 10 crystals (whose spectra we took from memory), and no efficiency was set against a measured one."}, "notes": ["Strongest means of largest area. Widths aren't calculated, and a narrow line may stand taller.", "Only a few kinds of bond are examined in naming a mode's motion, so it may also stretch others.", "The vibrations are calculated without spin–orbit coupling, which can shift them with such heavy atoms.", "The remaining notes are on the crystal's structure and ground state.", "With spin–orbit coupling a gap in r²SCAN is usually too narrow, so it needn't be nearer the real one than the gap without."], "caution": "Some of these results are doubtful; see the notes after them.", "values": {"lines_allowed_by_symmetry": 36, "strongest_line_cm-1": 620, "strongest_line_percent_of_area": 33, "strongest_line_efficiency_1e-9_per_cm_per_sr": 2100, "total_efficiency_1e-9_per_cm_per_sr": 6100, "lines": [{"frequency_cm-1": 40, "symmetry": "B2g", "area_percent_of_strongest": null, "kinetic_energy_and_motion": "Bi 77%"}, {"frequency_cm-1": 63, "symmetry": "B3g", "area_percent_of_strongest": 9, "kinetic_energy_and_motion": "Bi 99%"}, {"frequency_cm-1": 87, "symmetry": "Ag", "area_percent_of_strongest": 7, "kinetic_energy_and_motion": "Nb 73%, O 27%"}, {"frequency_cm-1": 88, "symmetry": "B2g", "area_percent_of_strongest": 2, "kinetic_energy_and_motion": "Bi 51%, Nb 28%, O 21%"}, {"frequency_cm-1": 97, "symmetry": "B1g", "area_percent_of_strongest": 2, "kinetic_energy_and_motion": "O 99%"}, {"frequency_cm-1": 108, "symmetry": "B1g", "area_percent_of_strongest": "<1", "kinetic_energy_and_motion": "Bi 67%, Nb 22%"}, {"frequency_cm-1": 115, "symmetry": "B2g", "area_percent_of_strongest": 3, "kinetic_energy_and_motion": "Bi 49%, Nb 39%"}, {"frequency_cm-1": 140, "symmetry": "B3g", "area_percent_of_strongest": 2, "kinetic_energy_and_motion": "Bi 97%"}, {"frequency_cm-1": 143, "symmetry": "Ag", "area_percent_of_strongest": 35, "kinetic_energy_and_motion": "Bi 93%"}, {"frequency_cm-1": 149, "symmetry": "B2g", "area_percent_of_strongest": 26, "kinetic_energy_and_motion": "O 73%, Nb 25%"}, {"frequency_cm-1": 169, "symmetry": "B1g", "area_percent_of_strongest": "<1", "kinetic_energy_and_motion": "Nb 46%, O 37%, Bi 17%"}, {"frequency_cm-1": 193, "symmetry": "Ag", "area_percent_of_strongest": 11, "kinetic_energy_and_motion": "O 93%"}, {"frequency_cm-1": 198, "symmetry": "B2g", "area_percent_of_strongest": 2, "kinetic_energy_and_motion": "O 77%, Nb 17%"}, {"frequency_cm-1": 220, "symmetry": "B3g", "area_percent_of_strongest": 3, "kinetic_energy_and_motion": "O 80%, Nb 20%"}, {"frequency_cm-1": 235, "symmetry": "B3g", "area_percent_of_strongest": "<1", "kinetic_energy_and_motion": "O 84%"}, {"frequency_cm-1": 241, "symmetry": "B1g", "area_percent_of_strongest": "<1", "kinetic_energy_and_motion": "O 51%, Nb 37%"}, {"frequency_cm-1": 258, "symmetry": "B2g", "area_percent_of_strongest": 4, "kinetic_energy_and_motion": "Nb 66%, O 21%"}, {"frequency_cm-1": 272, "symmetry": "Ag", "area_percent_of_strongest": 25, "kinetic_energy_and_motion": "O 81%, Nb 19%"}, {"frequency_cm-1": 276, "symmetry": "B1g", "area_percent_of_strongest": 2, "kinetic_energy_and_motion": "O 57%, Nb 41%"}, {"frequency_cm-1": 328, "symmetry": "B3g", "area_percent_of_strongest": 17, "kinetic_energy_and_motion": "Nb 55%, O 45%; stretches Nb–O"}, {"frequency_cm-1": 350, "symmetry": "B2g", "area_percent_of_strongest": "<1", "kinetic_energy_and_motion": "O 92%"}, {"frequency_cm-1": 367, "symmetry": "Ag", "area_percent_of_strongest": 13, "kinetic_energy_and_motion": "O 99%"}, {"frequency_cm-1": 378, "symmetry": "B3g", "area_percent_of_strongest": 1, "kinetic_energy_and_motion": "O 100%"}, {"frequency_cm-1": 387, "symmetry": "B1g", "area_percent_of_strongest": "<1", "kinetic_energy_and_motion": "O 79%, Nb 20%"}, {"frequency_cm-1": 419, "symmetry": "B2g", "area_percent_of_strongest": "<1", "kinetic_energy_and_motion": "O 99%"}, {"frequency_cm-1": 420, "symmetry": "B3g", "area_percent_of_strongest": "<1", "kinetic_energy_and_motion": "O 98%"}, {"frequency_cm-1": 426, "symmetry": "Ag", "area_percent_of_strongest": 4, "kinetic_energy_and_motion": "O 97%"}, {"frequency_cm-1": 430, "symmetry": "B1g", "area_percent_of_strongest": "<1", "kinetic_energy_and_motion": "O 95%"}, {"frequency_cm-1": 537, "symmetry": "B2g", "area_percent_of_strongest": 16, "kinetic_energy_and_motion": "O 94%; stretches Nb–O"}, {"frequency_cm-1": 602, "symmetry": "B2g", "area_percent_of_strongest": 1, "kinetic_energy_and_motion": "O 97%; stretches Nb–O"}, {"frequency_cm-1": 610, "symmetry": "B3g", "area_percent_of_strongest": 2, "kinetic_energy_and_motion": "O 92%; stretches Nb–O"}, {"frequency_cm-1": 620, "symmetry": "Ag", "area_percent_of_strongest": 100, "kinetic_energy_and_motion": "O 95%; stretches Nb–O"}, {"frequency_cm-1": 680, "symmetry": "B1g", "area_percent_of_strongest": 1, "kinetic_energy_and_motion": "O 89%; stretches Nb–O"}, {"frequency_cm-1": 732, "symmetry": "Ag", "area_percent_of_strongest": 6, "kinetic_energy_and_motion": "O 100%; stretches Nb–O"}, {"frequency_cm-1": 773, "symmetry": "B1g", "area_percent_of_strongest": "<1", "kinetic_energy_and_motion": "O 82%, Nb 18%; stretches Nb–O"}, {"frequency_cm-1": 881, "symmetry": "B3g", "area_percent_of_strongest": "<1", "kinetic_energy_and_motion": "O 97%; stretches Nb–O"}], "optical_modes_by_where_symmetry_allows_them": {"Raman": "8Ag + 9B1g + 10B2g + 9B3g", "infrared": "8B1u + 9B2u + 8B3u", "neither Raman nor infrared": "8Au"}, "mean_electronic_permittivity": 5.54}, "structure": {"cell": {"a": 5.71, "b": 11.728, "c": 5.016}, "sites": [["Bi", "4c", 0.25, 0, 0.2183], ["Nb", "4d", 0.6511, 0.25, 0.25], ["O", "8e", 0.0826, 0.0985, 0.914], ["O", "8e", 0.1429, 0.6943, 0.0041]], "relaxed_in": "r²SCAN", "starting_structure": "a measured one from the Crystallography Open Database"}, "ground_state": {"method": "r²SCAN", "program": "dft", "energy_above_hull_meV_per_atom": 0, "magnetic_order": "none"}, "notes_on_the_results": {"notes": ["Its lines under 50 cm⁻¹ aren't counted among the strongest, in the shares or in the efficiencies. They lie close to the laser's own line, and their areas go nearly as the inverse square of an unsure frequency. As calculated, and in percent of the strongest line above 50 cm⁻¹, the area is under 1 at 40 cm⁻¹.", "In the vibration at 620 cm⁻¹, with the largest move of an atom taken as 0.1 Å, the first-order changes of length include −0.09 to +0.11 Å for Nb–O (1.85 to 2.18 Å long, and changing most at 1.85) and −0.01 to +0.04 Å for Bi–O (2.14 to 2.32 Å long, and changing most at 2.14).", "The lowest frequency is too near zero to tell whether the crystal would distort, since for such a vibration a real one under 20 cm⁻¹ can't be told from an imaginary one.", "The polar mode at 19 cm⁻¹ is so soft that a small error in the forces would move it far.", "A separate calculation of its harmonic spectrum, by frozen waves, found no imaginary mode at its own wavevectors.", "The remaining notes are on the crystal's structure and ground state.", "Without spin–orbit coupling, a wide gap in r²SCAN of an oxide of Bi is typically within about 10% of the measured edge of absorption."]}, "run_times": {"this_property": ["r²SCAN DFPT Γ-point phonons, permittivity and Born charges with their ground state (24 atoms, 24 k-points, further k-points of its own for the field's response): 48 s on 16 vCPUs (AMD EPYC).", "r²SCAN DFPT Γ-point phonons with their ground state (24 atoms, 120 k-points): 2.2 min on 16 vCPUs (AMD EPYC).", "r²SCAN DFPT Raman tensors and χ⁽²⁾ with their ground state (24 atoms, 18 k-points, 40-point k-mesh for the density and further k-points of its own for the field's response): 84 s on 16 vCPUs (AMD EPYC).", "Together these used 71 vCPU-minutes."]}}